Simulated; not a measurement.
{"formula": "YAl3N4", "space_group": "Cm", "property": "point defect", "of": {"defect": "interstitial Co"}, "method": {"name": "r²SCAN supercell at one k-point, searched from several starting structures in PBEsol, corrected for its size, and set against HSE06's band edges", "program": "VASP 6.6.1, with our DFT code for the band edges and the permittivity, and pydefect 0.10.1 for the correction", "known_error": "Twenty-nine levels of Ti to Cu, nearly all in tetrahedral semiconductors, were 0.2 eV from measured ones on average, but both in gaps of over 3.5 eV were 0.8 too high; formation energies were 0.5 eV off for Schottky and Frenkel pairs, nearly all in halides, and a like calculation of neutral oxygen vacancies was 0.8 eV off."}, "notes": ["Charges from +3 to −3 were calculated, in a supercell of 72 atoms whose images lie 9.8 Å apart. There, at one mean-value k-point, away from Γ, VASP relaxed 84 defect structures with PBEsol, and then, with r²SCAN, the best at each charge that the defect held. A relaxation stops, often at its first step in the second functional, once it is predicted to gain under 4 meV more in the first or 8 meV in the second, and that gain is counted. One that runs out of steps may have up to 50 meV left. The size correction (after Kumagai and Oba) uses a static permittivity of 9.6 to 11.5 by axis.", "The remaining notes are on the crystal's structure and ground state.", "The gap in r²SCAN is typically 20 to 30% too narrow, by our tests."], "caution": "Some of these results are doubtful; see the notes after them.", "structure": {"cell": {"a": 11.845, "b": 3.27, "c": 5.734, "beta": 118.32}, "sites": [["Y", "2a", 0, 0, 0], ["Al", "2a", 0.236, 0, 0.8851], ["Al", "2a", 0.4981, 0, 0.4855], ["Al", "2a", 0.7509, 0, 0.4139], ["N", "2a", 0.0531, 0, 0.6809], ["N", "2a", 0.3038, 0, 0.2897], ["N", "2a", 0.5733, 0, 0.2668], ["N", "2a", 0.7878, 0, 0.784]], "relaxed_in": "r²SCAN", "starting_structure": "an ordered model of a disordered alloy, made by putting other elements into a structure from the Materials Project or the Crystallography Open Database and relaxing it with the learned potential PET-OMat"}, "values": {"stable_charges": null, "transition_levels": null, "formation_energy_with_fermi_level_at_valence_band_top_eV": null, "formation_energy_with_fermi_level_in_mid_gap_eV": null}, "ground_state": {"method": "r²SCAN", "program": "our DFT code", "energy_above_hull_meV_per_atom": 276, "magnetic_order": "none"}, "notes_on_the_results": {"notes": ["The band edges are HSE06's, by our DFT code, 3.7 eV apart. Aligned by the mean electrostatic potential, HSE06's valence-band top lies 0.68 eV below r²SCAN's, and its conduction-band bottom 0.03 eV above r²SCAN's, whose gap is 3.00 eV with the supercell's settings. Unless it is said below, a deep level stays put while those edges move, so its depth changes by that edge's shift.", "The defect's levels aren't settled, since at a charge of −3 the whole cell rearranged. Started from the same rearrangement, the perfect supercell gains nothing that matters in PBEsol, so the rearrangement is the defect's own, and reaches too far for this cell.", "The study goes on without counting those runs of the defect, so none of the numbers below is settled. As the Fermi level rises through the gap, the defect's charge goes from +3 to +2, then +1, then 0, then −1, then −2. (+3/+2) lies 1.09 eV above the valence-band top and 2.61 eV below the conduction-band bottom. (+2/+1) lies 1.85 eV above the valence-band top and 1.86 eV below the conduction-band bottom. (+1/0) lies 2.22 eV above the valence-band top and 1.49 eV below the conduction-band bottom. (0/−1) lies 3.03 eV above the valence-band top and 0.68 eV below the conduction-band bottom. (−1/−2) lies 3.55 eV above the valence-band top and 0.16 eV below the conduction-band bottom.", "At a charge of +3, it has 6 N at 1.92 to 2.31 Å and 3 Al at 2.25 to 2.30 Å. At a charge of +2, with one unpaired electron and 78% of the atoms' spin on one Co, it has 5 N at 1.95 to 2.12 Å and 3 Al at 2.22 to 2.31 Å. At a charge of +1, with two unpaired electrons and 84% of the atoms' spin on one Co, it has 5 N at 1.99 to 2.32 Å and 3 Al at 2.26 to 2.32 Å. At a charge of 0, with one unpaired electron and 87% of the atoms' spin on one Co, it has 2 N at 1.83 to 1.95 Å and 1 Al at 2.16 Å, and one Al atom has moved 0.8 Å away from it. At a charge of −1, it has 2 N at 1.91 to 2.06 Å and 1 Al at 2.16 Å.", "Formation energy, not settled: 2.63 eV with the Fermi level in mid-gap (−2.17 eV at the valence-band top and 2.16 eV at the conduction-band bottom), under the conditions of growth that favour the defect most, with a chemical potential, counted from the element at 0 K, of 0.00 eV for Co, in equilibrium with elemental Co. Where the energy is below zero, the defect would form until it had moved the Fermi level.", "At a charge of +2 the defect can capture an electron from the conduction-band bottom, which frees 1.86 eV. Its luminescence isn't settled, since its levels aren't, so these numbers are only for information. The atoms then move, by 2.0 amu^½ Å in mass-weighted distance, and give 0.72 eV to phonons, so the emission peaks at 1.14 eV. Of that relaxation, 0.21 eV is the correction for the cell's size, mostly for the ions' polarisation beyond it. The motion and its forces are only those within the cell. By the forces that set off that motion, the phonons' mean energy is 69 meV, and so the Huang–Rhys factor is 10. That makes the band 0.53 eV wide at half its height in the cold, and 0.56 eV at 300 K. The two states' parabolas cross 0.45 eV up, which is the classical barrier to capture without light. Any error in HSE06's gap passes into these energies.", "At a charge of −3 at least one starting structure didn't settle, or rearranged the whole cell, and is left out. Where Co has a partly filled d or f shell, its levels are less sure, since r²SCAN misplaces such a shell. That near the conduction-band bottom, and at so high a charge, (−1/−2) may not lie in the gap at all, given the error of the correction for the cell's size.", "These further numbers aren't settled. Another state at a charge of −3 isn't counted, since the whole cell rearranged. If it is counted, then by r²SCAN's own states, at +3, +2, +1, 0, −1, −2 and −3, (−2/−3) lies 0.11 eV below the conduction-band bottom.", "No charge more positive than +3 was calculated, though it may reach one, so a level may be missing, and the formation energy too high. Only its likeliest places were calculated, so a lower one may have been missed. Only the nearest neighbours are listed, so longer bonds may be left out.", "No functional gave this defect settled charges or levels, so there are none to compare."]}, "run_times": {"this_property": ["Our DFT code, r²SCAN single point (8 atoms, 96 k-points): 4 s on 4 vCPUs (AMD EPYC).", "Our DFT code, HSE06 single point with band energies (8 atoms, 108 k-points, bands at 3 k-points): 39 s on 16 vCPUs (AMD EPYC).", "Our DFT code, r²SCAN single point with band energies (8 atoms, 225 k-points, bands at 4 k-points): 8 s on 4 vCPUs (AMD EPYC).", "Our DFT code, r²SCAN DFPT Γ-point phonons, permittivity and Born charges with their ground state (8 atoms, 96 k-points, further k-points of its own for the field's response): 10 s on 16 vCPUs (AMD EPYC).", "pydefect, finite-size charge corrections, 90 runs: 2 to 3 s each on 4 vCPUs (AMD EPYC), summing to 3.8 min.", "Its runs, timed or not, include those on the perfect crystal, and any on an element, but not those behind its hull of competing phases."]}}